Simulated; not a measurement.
{"formula": "K6InS4Cl", "space_group": "P6_3mc", "property": "electric field gradients and quadrupole couplings", "method": {"name": "r²SCAN+rVV10", "program": "dft", "known_error": "In our tests on 74 crystals, 83 quadrupole couplings of various elements lay typically 10% from the measured ones, and within 25% four times in five, though small ones can be far off."}, "notes": ["The gradients are for atoms at rest. Vzz is the tensor's principal value of largest size. A coupling is the size of eQVzz/h, for the isotope's tabulated quadrupole moment Q (Stone, IAEA, INDC(NDS)-0833, 2021). A site's number counts its element's sites in the structure's order.", "Spin–orbit coupling is left out, which can move the gradients at and beside In. In our tests it moved some heavy elements' by next to nothing, and Bi's in Bi₂Se₃ by over half.", "The remaining notes are on the crystal's structure and ground state.", "The gap in r²SCAN+rVV10 is typically 20 to 30% too narrow, by our tests."], "values": {"sites": {"K1": {"Vzz_1e21_V_per_m2": -1.16, "asymmetry": 0.23, "isotope": "39K", "quadrupole_coupling_size_MHz": 1.69, "highest_NQR_line_MHz": 0.853}, "K2": {"Vzz_1e21_V_per_m2": -1.4, "asymmetry": 0.32, "isotope": "39K", "quadrupole_coupling_size_MHz": 2.04, "highest_NQR_line_MHz": 1.03}, "In": {"Vzz_1e21_V_per_m2": 2.47, "asymmetry": 0.0, "isotope": "115In", "quadrupole_coupling_size_MHz": 46.1, "highest_NQR_line_MHz": 7.69}, "S1": {"Vzz_1e21_V_per_m2": 7.33, "asymmetry": 0.0, "isotope": "33S", "quadrupole_coupling_size_MHz": 12.3, "highest_NQR_line_MHz": 6.15}, "S2": {"Vzz_1e21_V_per_m2": 8.57, "asymmetry": 0.18, "isotope": "33S", "quadrupole_coupling_size_MHz": 14.4, "highest_NQR_line_MHz": 7.23}, "Cl": {"Vzz_1e21_V_per_m2": -0.73, "asymmetry": 0.0, "Vzz_axis": "along c", "isotope": "35Cl", "quadrupole_coupling_size_MHz": 1.44, "highest_NQR_line_MHz": 0.721}}}, "structure": {"cell": {"a": 10.241, "c": 7.478}, "sites": [["K", "6c", 0.1336, 0.8664, 0], ["K", "6c", 0.4723, 0.5277, 0.3072], ["In", "2b", "1/3", "2/3", 0.6962], ["S", "2b", "1/3", "2/3", 0.0306], ["S", "6c", 0.2017, 0.7983, 0.5911], ["Cl", "2a", 0, 0, 0.2574]], "relaxed_in": "r²SCAN+rVV10", "starting_structure": "a guess, made by putting other elements into another crystal's structure, and relaxing or resizing it with learned potentials"}, "ground_state": {"method": "r²SCAN+rVV10", "program": "dft", "energy_above_hull_meV_per_atom": 0, "magnetic_order": "none"}, "notes_on_the_results": {"notes": ["By Löwdin's projections, Cl's p orbital along the axis of Vzz holds 1.94 electrons, and the two across it 1.94 each on average. These counts move charge from anions to cations, so they compare only between sites with like neighbours, and to about 0.03 electron. In our tests an imbalance of under 0.2 electron followed the gradient poorly."]}, "run_times": {"this_property": ["r²SCAN+rVV10 single point with electric field gradients (24 atoms, 80 k-points): 17 s on 16 vCPUs (Intel Xeon).", "r²SCAN+rVV10 single point (24 atoms, 80 k-points): 26 s on 16 vCPUs (Intel Xeon).", "Together these used 11 vCPU-minutes."]}}